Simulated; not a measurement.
{"formula": "GaSe", "space_group": "R3m", "property": "core-level shift in X-ray photoemission", "of": {"line": "Ga 2p", "reference": "gallium, in space group 64"}, "method": {"name": "r²SCAN without spin–orbit coupling, with a core electron taken out of one atom in a supercell of 64 atoms, and the valence electrons relaxed (ΔSCF). Our own script subtracts the reference crystal's result", "program": "VASP 6.6.1, with our DFT code and pydefect 0.10.1 for a charged supercell's images", "known_error": "In our tests on 31 lines of mostly covalent crystals with a gap and no oxygen or halogen, it missed the measured shifts by 0.3 eV on average, usually too high, and by about 0.9 in diamond, AlN and ZnS, while in ionic oxides most shifts were about 1 eV too high."}, "notes": ["The hole leaves the supercell charged. The screening part includes a correction of +0.26 eV for its periodic images, with the electrons' permittivity of 5.7 to 7.4 that our DFT code gives in r²SCAN.", "Counted from the valence band's top, as the known error's measurements of such crystals are too, a shift tells as much of that top as of the atom's charge. Counted from the Fermi level, as most spectra are, the line would lie higher by up to that top's real distance from the conduction band. The top is r²SCAN's, whose error differs between kinds of state, so a small shift between two crystals with unlike tops may be the functional's.", "The sites of Ga are numbered as the structure lists them, and a value without a site is the mean over its atoms.", "A positive shift is a higher binding energy than the reference's. The initial-state part is from the level's depth in the ground state, and the screening part is positive where the hole is screened less well than in the reference. Satellites, vibrations and surfaces are left out.", "The level's depth is from the crystal's own cell, and the screening part from two runs of the supercell with the same settings, with the hole and without. There the hole's atom is a species of its own, and the others may have softer PAW files.", "The reference was calculated at its measured structure.", "The remaining notes are on the crystal's structure and ground state.", "The gap in r²SCAN+rVV10 is typically 20 to 30% too narrow, by our tests."], "values": {"binding_energy_from_the_valence_band_top_eV": 1117.18, "binding_energy_shift_eV": 0.78, "initial_state_part_eV": -0.08, "screening_part_eV": 0.86, "binding_energy_from_the_valence_band_top_by_site_eV": {"Ga1": 1117.18, "Ga2": 1117.18}, "binding_energy_shift_by_site_eV": {"Ga1": 0.78, "Ga2": 0.78}, "initial_state_part_by_site_eV": {"Ga1": -0.08, "Ga2": -0.08}, "screening_part_by_site_eV": {"Ga1": 0.86, "Ga2": 0.86}, "counted_from": "the valence band's top", "reference_counted_from": "the Fermi level"}, "structure": {"cell": {"a": 3.755, "c": 24.09}, "sites": [["Ga", "3a", 0, 0, 0], ["Ga", "3a", 0, 0, 0.1009], ["Se", "3a", 0, 0, 0.2853], ["Se", "3a", 0, 0, 0.4823]], "relaxed_in": "r²SCAN+rVV10", "starting_structure": "a calculated one from the Materials Project"}, "ground_state": {"method": "r²SCAN+rVV10", "program": "our DFT code", "energy_above_hull_meV_per_atom": 0, "magnetic_order": "none"}, "run_times": {"this_property": ["Our DFT code, r²SCAN DFPT permittivity and Born charges with their ground state (4 atoms, 242 k-points, 800-point k-mesh for the density and further k-points of its own for the field's response): 60 s on 4 vCPUs (AMD EPYC).", "pydefect, image-charge correction: 2 s on 4 vCPUs (AMD EPYC).", "Its runs, timed or not, include those on its reference."]}}